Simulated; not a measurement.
{"formula": "ZrRh4Zn2Ga", "space_group": "P4/mmm", "property": "surface energy and work function", "of": {"face": "(1 0 0)", "terminations": ["ZrRh2Zn, with Rh2ZnGa at 2.15 Å beneath it as cut", "Rh2ZnGa, with ZrRh2Zn at 2.15 Å beneath it as cut"]}, "method": {"name": "r²SCAN on a slab", "program": "dft", "known_error": "In our r²SCAN tests, work functions were 0.2 eV too low on average and up to 0.7 (37 faces of 16 crystals), and five elements' mean surface energies within 21% of measurement; compounds' are untested."}, "notes": ["The surface stress is rough: in our test on one face of a metal, it went from 0.8 to 1.9 N/m with the mesh and the thickness.", "The cut breaks 15.0 Rh–Rh (3.04 Å), 15.0 Rh–Zn (2.60 to 2.70 Å), 7.5 Rh–Ga (2.60 Å), 7.5 Zn–Ga (3.04 Å), 7.5 Zr–Rh (2.70 Å) and 7.5 Zr–Zn (3.04 Å) bonds per nm², for the two new faces together.", "The slab's two sides differ, so its energy and stress are their means, and any pair of numbers is in the order of the terminations.", "The slab is bare and stoichiometric. A learned potential (PET-OMat) chose its cut and starting positions, from which r²SCAN relaxed it, with its middle held. A reconstruction may have been missed, and no other thickness was tried."], "values": {"mean_surface_energy_J_per_m2": 1.98, "work_function_eV": [4.38, 4.64], "mean_tensile_surface_stress_averaged_over_directions_N_per_m": 3.1, "outer_atoms_move_out_from_slab_middle_A": [{"Zr": 0.0, "Rh": -0.15, "Zn": 0.25}, {"Rh": -0.05, "Zn": 0.03, "Ga": -0.01}]}, "structure": {"cell": {"a": 4.293, "c": 6.212}, "sites": [["Zr", "1a", 0, 0, 0], ["Rh", "4i", 0, 0.5, 0.2639], ["Zn", "1b", 0, 0, 0.5], ["Zn", "1c", 0.5, 0.5, 0], ["Ga", "1d", 0.5, 0.5, 0.5]], "relaxed_in": "r²SCAN", "starting_structure": "a calculated one from the Open Quantum Materials Database", "slab": {"atoms": 24, "thickness_A": 12.9, "surface_cell": {"a": 4.29, "b": 6.21, "gamma": 90.0}}}, "ground_state": {"method": "r²SCAN", "program": "dft", "energy_above_hull_meV_per_atom": 0, "magnetic_order": "none"}, "run_times": {"this_property": ["The learned potential PET-OMat, first guess at the structure, which DFT may not use (8 atoms): 19 s on 4 vCPUs (AMD EPYC).", "The learned potential PET-OMat, screening and relaxations of candidate slabs, 3 runs (at most 112 atoms): from 39 s (1 face) to 3.0 min (13 faces) on 16 vCPUs (AMD EPYC), summing to 4.4 min.", "r²SCAN relaxation in a fixed cell, 6 runs (cell with vacuum): from 15 s (24 atoms, 81 k-points, 5 steps) to 56 s (48 atoms, 25 k-points, 5 steps) on 16 vCPUs, summing to 3.7 min.", "r²SCAN single point, 8 runs: from 24 s (24 atoms, 117 k-points, cell with vacuum) to 2.9 min (48 atoms, 56 k-points, cell with vacuum) on 16 vCPUs, summing to 8.3 min.", "r²SCAN single point, 3 runs (8 atoms): from 32 s (1,859 k-points) to 98 s (1,976 k-points) on 4 vCPUs (Intel Xeon), summing to 3.2 min.", "Together these used 4.6 vCPU-hours.", "These runs were for 6 cuts of its faces together."]}}